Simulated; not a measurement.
{"formula": "Ba2YScS5", "space_group": "Cmc2_1", "property": "Seebeck coefficient against doping and temperature", "of": {"carriers": "holes"}, "method": {"name": "Boltzmann equation at a constant relaxation time, on r²SCAN's bands with spin–orbit coupling and without rVV10", "program": "The DFT code and BoltzTraP2 26.3.1", "known_error": "In our only tests with gaps over 1 eV in r²SCAN, on three oxides and TiCoSb, whose gaps reach 2.2 eV, it fell short of all 14 measured coefficients, typically by a third. Our checks add no k-points between the lines that a note describes, so a value can occasionally be off by several times what they show, above all where many bands cross near an edge, as in a supercell."}, "notes": ["Each mass is that of one parabolic band with as many holes and the same conductivity or Seebeck coefficient.", "The values without an axis are for grains of all orientations side by side.", "While one sign of carrier conducts, the coefficient depends on how the relaxation time changes with energy, and not on its length. The second set of values has scattering in proportion to the density of states, which in doped crystals missed measurements by more, nearly always falling short, and sometimes had the wrong sign.", "The highest power factor is sought among the dopings of 10¹⁷ to 10²¹ per cm³ that give the coefficient the carriers' own sign, and leave the Fermi level within 0.5 eV of the gap.", "Doping only moves the Fermi level in the static crystal's bands, which is crude at 10²¹ per cm³. Phonon drag and polarons are left out, and whether the crystal can be so doped or so heated isn't calculated.", "The remaining notes are on the crystal's structure and ground state.", "The gap in r²SCAN+rVV10 is typically 20 to 30% too narrow, by our tests."], "structure": {"cell": {"a": 4.187, "b": 17.012, "c": 13.14}, "sites": [["Ba", "4a", 0, 0.1066, 0], ["Ba", "4a", 0, 0.1425, 0.3844], ["Y", "4a", 0, 0.2121, 0.673], ["Sc", "4a", 0, 0.4736, 0.2348], ["S", "4a", 0, 0.0517, 0.64], ["S", "4a", 0, 0.2832, 0.0375], ["S", "4a", 0, 0.3234, 0.3059], ["S", "4a", 0, 0.3726, 0.6905], ["S", "4a", 0, 0.4899, 0.9119]], "relaxed_in": "r²SCAN+rVV10", "starting_structure": "a calculated one from the Alexandria database"}, "values": {"net_doping_per_cm3": [1e+18, 1e+19, 1e+20, 1e+21], "seebeck_coefficient_microvolt_per_K": {"300 K": [484, 289, 118, 43], "600 K": [594, 397, 211, 79], "900 K": [667, 469, 276, 114]}, "seebeck_coefficient_with_scattering_by_density_of_states_microvolt_per_K": {"300 K": [424, 229, 57, -27], "600 K": [518, 320, 130, -13], "900 K": [583, 385, 190, 22]}, "seebeck_coefficient_by_axis_microvolt_per_K": {"a": {"300 K": [504, 310, 150, 78], "600 K": [650, 453, 269, 123], "900 K": [722, 524, 330, 154]}, "b": {"300 K": [477, 282, 108, 16], "600 K": [573, 376, 187, 38], "900 K": [635, 437, 243, 71]}, "c": {"300 K": [490, 295, 126, 36], "600 K": [599, 402, 215, 81], "900 K": [673, 475, 282, 124]}}, "conductivity_over_relaxation_time_1e18_per_ohm_m_s": {"300 K": [0.032, 0.31, 2.6, 10], "600 K": [0.019, 0.19, 1.7, 8.8], "900 K": [0.012, 0.12, 1.1, 7.3]}, "conductivity_over_relaxation_time_by_axis_1e18_per_ohm_m_s": {"a": {"300 K": [0.015, 0.15, 1.4, 11], "600 K": [0.013, 0.13, 1.2, 10], "900 K": [0.01, 0.1, 1.0, 8.8]}, "b": {"300 K": [0.064, 0.62, 4.9, 14], "600 K": [0.035, 0.35, 3.0, 11], "900 K": [0.02, 0.19, 1.8, 9.0]}, "c": {"300 K": [0.016, 0.16, 1.3, 5.2], "600 K": [0.01, 0.1, 0.9, 4.7], "900 K": [0.0066, 0.065, 0.61, 4.0]}}, "fermi_level_below_the_valence_band_top_eV": {"300 K": [-0.08, -0.02, 0.06, 0.21], "600 K": [-0.24, -0.12, 0.01, 0.18], "900 K": [-0.43, -0.25, -0.07, 0.15]}, "conductivity_mass_in_electron_masses": {"300 K": [0.89, 0.91, 1.1, 2.8], "600 K": [1.5, 1.5, 1.7, 3.2], "900 K": [2.3, 2.3, 2.5, 3.9]}, "seebeck_mass_in_electron_masses": {"300 K": [0.93, 0.93, 0.95, 1.4], "600 K": [1.1, 1.1, 1.1, 1.4], "900 K": [1.3, 1.3, 1.3, 1.4]}, "highest_power_factor_over_relaxation_time_1e10_W_per_m_K2_s": {"300 K": 3.8, "600 K": 8.0, "900 K": 11}, "doping_at_that_power_factor_per_cm3": {"300 K": 6e+19, "600 K": 2e+20, "900 K": 4e+20}, "seebeck_coefficient_at_that_power_factor_microvolt_per_K": {"300 K": 156, "600 K": 164, "900 K": 175}, "gap_of_these_bands_eV": 2.19}, "ground_state": {"method": "r²SCAN+rVV10", "program": "dft", "energy_above_hull_meV_per_atom": 56, "magnetic_order": "none"}, "notes_on_the_results": {"notes": ["The bands have a gap of 2.19 eV, against a gap of 2.20 eV without spin–orbit coupling.", "The sums count the calculated bands' states within 1.2 eV of the band edges, with BoltzTraP2's limit on the Fermi function's argument (fd._FD_XMAX) set to 60. For the second set, our script finds the mean squared velocity at each energy in bins of 0.005 meV, on up to eight randomly shifted k-meshes.", "BoltzTraP2 interpolated the bands from 504 k-points that symmetry leaves distinct, and misses further points near the edges by about 1 meV. The crystal's lattice planes lie up to 13.1 Å apart, so each k-point near a band edge was put on a line of 16 across the zone, at right angles to those planes. As a check, the sums were repeated with lines of half as many, and with a Fourier series that is smoother from one line to the next, each time with other random shifts. That changes the given tables of Seebeck coefficients and conductivities by 4% or less, with a coefficient's size taken as at least 86 μV/K and at most 500."]}, "run_times": {"this_property": ["r²SCAN single point, 2 runs (18 atoms): 22 s (24 k-points) and 39 s (96 k-points) on 4 vCPUs (AMD EPYC).", "r²SCAN single point with band energies (18 atoms, 24 k-points, bands at 48 k-points): 19 s on 16 vCPUs (AMD EPYC).", "r²SCAN single point with band energies (18 atoms, 24 k-points, bands at 8 k-points): 30 s on 4 vCPUs (AMD EPYC).", "r²SCAN+SOC single point with band energies, 3 runs (18 atoms, 24 k-points): from 60 s (bands at 28 k-points) to 1.8 min (bands at 62 k-points) on 16 vCPUs (Intel Xeon), summing to 4.2 min.", "r²SCAN+SOC single point with band energies, 2 runs (18 atoms, 24 k-points, bands at 196 k-points): 3.1 to 6.7 min each on 16 vCPUs (Intel Xeon).", "BoltzTraP2, band interpolation and Boltzmann transport, 3 runs (18 atoms, 42 bands): from 28 s (268 irreducible k-points) to 39 s (504 irreducible k-points) on 4 vCPUs, summing to 1.8 min.", "Together these used 4.1 vCPU-hours."]}}